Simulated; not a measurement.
{"formula": "La5SnBi2", "space_group": "Pbam", "property": "Mössbauer parameters", "of": {"nucleus": "119Sn"}, "method": {"name": "r²SCAN+rVV10", "program": "dft", "known_error": "In our tests its isomer shifts missed 27 measured ones by 0.12 mm/s on average, and its splittings were typically a quarter off, and too large for tin(II)."}, "notes": ["The parameters are for atoms at rest. Velocities are for the γ ray of 23.87 keV. The splitting has the sign of eQVzz, for the excited level's tabulated quadrupole moment Q of −132 mb (Stone, IAEA, INDC(NDS)-0833, 2021).", "The hyperfine field rests on the calculated magnetic order, leaves out its orbital and dipolar parts, and isn't given as a value. At Sb in Pd₂MnSb it was 15% too large (Phys. Rev. C 13, OSTI 7362589).", "The isomer shift is against CaSnO₃ or SnO₂, from the density at the nucleus by a straight line that is fitted to the measured shifts of 27 sites. How well it ranks similar crystals hasn't been tested.", "Spin–orbit coupling is left out, which can move the gradients at and beside Sn and Bi. In our tests it moved some heavy elements' by next to nothing, and Bi's in Bi₂Se₃ by over half.", "The gradients are those of the magnetic state, whose order, uneven filling of the orbitals or slight distortion can give a site a gradient or an asymmetry that the structure's symmetry forbids."], "caution": "The crystal's structure or ground state is in some doubt; see the notes after the results.", "structure": {"cell": {"a": 8.672, "b": 13.212, "c": 4.806}, "sites": [["La", "2a", 0, 0, 0], ["La", "4g", 0.1478, 0.2854, 0], ["La", "4h", 0.2162, 0.5664, 0.5], ["Sn", "2c", 0, 0.5, 0], ["Bi", "4h", 0.0841, 0.8242, 0.5]], "relaxed_in": "r²SCAN+rVV10", "starting_structure": "a calculated one from the Alexandria database"}, "values": {"sites": {"Sn": {"isomer_shift_mm_per_s": 2.05, "quadrupole_splitting_mm_per_s": -0.93, "Vzz_1e21_V_per_m2": 10.9, "asymmetry": 0.44, "Vzz_axis": "at 82° to its shortest bond (to La)", "contact_hyperfine_field_T": null}}}, "ground_state": {"method": "r²SCAN+rVV10", "program": "dft", "energy_above_hull_meV_per_atom": 45, "magnetic_order": "antiferromagnetic", "kind_of_order_is_decided_in_this_method": false}, "notes_on_the_results": {"notes": ["At Sn the calculation gives a contact hyperfine field of size 0.9 T.", "The remaining notes are on the crystal's structure and ground state.", "The magnetic order is undecided, since the lowest states are too close to rank with confidence. DFT often gives a metal weak moments that the real one lacks, so this one's may not be real.", "In its magnetic order, a distortion shifts atoms by up to 0.01 Å, which is averaged out in the structure that is given."]}, "run_times": {"this_property": ["r²SCAN+rVV10 single point with electric field gradients, 2 runs (32 atoms, spin-polarised): 19 min (60 k-points) and 41 min (96 k-points) on 16 vCPUs.", "r²SCAN+rVV10 single point (32 atoms, 84 k-points, spin-polarised): 21 min on 16 vCPUs (AMD EPYC).", "Together these used 22 vCPU-hours."]}}